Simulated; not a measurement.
{"formula": "Rb2PbCl6", "space_group": "Fm-3m", "property": "relaxed structure and formation energy", "method": {"name": "r²SCAN+rVV10", "program": "dft", "known_error": "On compounds with a large volume per atom in our tests, it missed measured formation enthalpies by 0.06 eV per atom and volumes by 1.7% on average. Its competing phases and elements may have used one too. Put on one zero, their energies agreed within 0.13 meV per atom in nine of ten, but about one magnetic run in fifty ended in another state."}, "notes": ["A learned potential took the relaxation's first steps, and DFT finished it. No distortion of lower symmetry was looked for, except any that an order of spins or orbitals brings, so the crystal may be unstable against one.", "The values with spin–orbit coupling rest on a further run, with no atom moved. All the others leave it out. In our tests on four compounds of Pb, formation energies lay 0.12 eV per atom below measured enthalpies on average without the coupling, and 0.03 below with it.", "The hull is built from a list of measured and predicted phases of these elements, in the same method. Most of those were relaxed by a learned potential and then loosely by DFT, which in a few left the potential's cell as it was.", "Without spin–orbit coupling, which lowers free atoms of Tl, Pb, Bi and Po, the cohesive energy is too high.", "The formation energy is relative to bcc Rb, fcc Pb and Cl₂ molecules.", "Our list of phases has no other structure of this formula, so none was compared.", "The gap of a halide in r²SCAN+rVV10 is typically 25 to 35% too narrow, by our tests."], "values": {"formation_energy_eV_per_atom": -1.634, "energy_above_hull_meV_per_atom": 0, "cohesive_energy_eV_per_atom": 3.04, "band_gap_eV": 1.46, "gap_is_direct": true, "least_direct_gap_eV": 1.46, "density_g_per_cm3": 3.77, "volume_Å3_per_atom": 28.88, "magnetic_order": "none", "formation_energy_with_spin_orbit_eV_per_atom": -1.61, "band_gap_with_spin_orbit_eV": 1.46, "least_direct_gap_with_spin_orbit_eV": 1.46, "dimensions_of_bonding": 3, "is_polar": false, "nearest_neighbours_Å": {"Pb–Cl": 2.53, "Rb–Cl": 3.58}, "neighbours": {"Rb": "12 Cl at 3.58 Å [RbCl₁₂ cuboctahedron]", "Pb": "6 Cl at 2.53 Å [PbCl₆ octahedron]", "Cl": "1 Pb at 2.53 Å and 4 Rb at 3.58 Å"}, "lowest_mixture_of_other_formulas": [{"formula": "RbCl3", "space_group": "Pnma", "share_of_atoms": 0.444, "formation_energy_eV_per_atom": -1.3, "structure_is_by_analogy": true}, {"formula": "RbPb2Cl5", "space_group": "P2_1/c", "share_of_atoms": 0.356, "formation_energy_eV_per_atom": -1.698, "structure_is_by_analogy": true}, {"formula": "Rb3PbCl5", "space_group": "Pnma", "share_of_atoms": 0.2, "formation_energy_eV_per_atom": -2.031, "structure_is_from": "the Materials Project"}], "energy_above_that_mixture_meV_per_atom": -46}, "measured": ["Measured at an unlisted temperature: a = 10.195 Å (Zeitschrift für Kristallographie 90, 341, 1935; COD 1010179). Cells that old were often given in kX units, and so may be 0.2% too short. The relaxed volume is 1.9% smaller. In the measured cell, the relaxed fractional coordinates put every atom within 0.05 Å of its measured place.", "Measured: formation enthalpy -1293 kJ/mol (single crystal, 298 K).", "Measured: formation enthalpy -1293 kJ/mol, or -1.489 eV/atom (single crystal, 298 K).", "Measured: volume 29.46 Å³/atom (diffraction).", "Measured: volume 29.43 Å³/atom (diffraction)."], "structure": {"cell": {"a": 10.131}, "sites": [["Rb", "8c", 0.25, 0.25, 0.25], ["Pb", "4a", 0, 0, 0], ["Cl", "24e", 0.2499, 0, 0]], "relaxed_in": "r²SCAN+rVV10", "before_relaxation": {"source": "a measured one from the Crystallography Open Database", "space_group": "Fm-3m", "cell": {"a": 10.195}, "sites": [["Rb", "8c", 0.25, 0.25, 0.25], ["Pb", "4a", 0, 0, 0], ["Cl", "24e", 0.245, 0, 0]]}}, "notes_on_the_results": {"notes": ["The relaxed crystal is itself among the listed phases, one from the Materials Project, and the Materials Project or the COD lists a sample in its space group.", "No moments survive from a start with parallel spins.", "The band gap is direct, at Γ."]}, "run_times": {"relaxation_and_ground_state": ["r²SCAN+rVV10 single point, 3 runs (9 atoms): from 3 s (3×3×3 k-mesh) to 7 s (6×6×6 k-mesh) on 4 vCPUs (AMD EPYC), summing to 16 s.", "r²SCAN+rVV10 relaxation (9 atoms, 4×4×4 k-mesh, 5 steps): 9 s on 4 vCPUs (AMD EPYC).", "r²SCAN+rVV10 single point with band energies, 2 runs (9 atoms, 4×4×4 k-mesh): 5 s (bands at 20 k-points) and 7 s (bands at 2 k-points) on 4 vCPUs (AMD EPYC).", "r²SCAN+rVV10+SOC single point with band energies (9 atoms, 3×3×3 k-mesh, bands at 7 k-points): 7 s on 4 vCPUs (AMD EPYC).", "Together these used 2.9 vCPU-minutes."]}}